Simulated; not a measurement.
{"formula": "YAu2(SO4)4", "space_group": "C2/m", "property": "Mössbauer parameters", "of": {"nucleus": "197Au"}, "method": {"name": "r²SCAN", "program": "dft", "known_error": "Those of linear gold(I) were 11 to 38% too small, and those of square-planar gold(III) up to 1.9 mm/s off, most of all where the measured one is near zero. These runs use the DFT code's usual PAW data, as the ground state did."}, "notes": ["The hyperfine field rests on the calculated magnetic order, leaves out its orbital and dipolar parts, which can be as large, and isn't given as a value. It has hardly been tested at this nucleus, and may be several times off.", "Spin–orbit coupling is left out, which can move the gradients at and beside Au. In our tests it moved some heavy elements' by next to nothing, and Bi's in Bi₂Se₃ by over half.", "The gradients are those of the magnetic state, whose order, uneven filling of the orbitals or slight distortion can give a site a gradient or an asymmetry that the structure's symmetry forbids.", "Where the asymmetry is near 1, the signs and Vzz's axis say little.", "The line was fitted to shifts from −1.47 to +2.45 mm/s, so one outside that range may be further off.", "The remaining notes are on the crystal's structure and ground state.", "r²SCAN can choose the wrong magnetic order, or give one to a crystal that really has none."], "caution": "The crystal's structure or ground state is in some doubt; see the notes after the results.", "structure": {"cell": {"a": 8.845, "b": 8.86, "c": 8.578, "beta": 108.41}, "sites": [["Y", "2a", 0, 0, 0], ["Au", "2c", 0, 0, 0.5], ["Au", "2d", 0, 0.5, 0.5], ["S", "8j", 0.1724, 0.2509, 0.7435], ["O", "8j", 0.0238, 0.3496, 0.6801], ["O", "8j", 0.1409, 0.1581, 0.8699], ["O", "8j", 0.1873, 0.1582, 0.605], ["O", "8j", 0.1863, 0.1548, 0.1968]], "relaxed_in": "r²SCAN", "starting_structure": "a guess, made by putting other elements into another crystal's structure, and relaxing or resizing it with learned potentials"}, "values": {"sites": {"Au1": {"isomer_shift_mm_per_s": null, "quadrupole_splitting_mm_per_s": 2.33, "Vzz_1e21_V_per_m2": 21.8, "asymmetry": 0.23, "Vzz_axis": "at 88° to its shortest bond (to O)", "contact_hyperfine_field_T": null}, "Au2": {"isomer_shift_mm_per_s": null, "quadrupole_splitting_mm_per_s": -0.83, "Vzz_1e21_V_per_m2": -6.9, "asymmetry": 0.94, "Vzz_axis": "along c", "contact_hyperfine_field_T": null}}}, "ground_state": {"method": "r²SCAN", "program": "dft", "energy_above_hull_meV_per_atom": 16, "magnetic_order": "ferromagnetic", "kind_of_order_is_decided_in_this_method": false}, "notes_on_the_results": {"notes": ["The parameters are for atoms at rest. Velocities are for the γ ray of 77.3 keV. The splitting has the sign of eQVzz, for the ground level's tabulated quadrupole moment Q of +547 mb (Stone, IAEA, INDC(NDS)-0833, 2021). A site's number counts its element's sites in the structure's order.", "At Au1 the isomer shift comes out as −3.10 mm/s.", "At Au1 the calculation gives a contact hyperfine field of −151.0 T, counted as positive along the crystal's net spin moment.", "At Au2 the isomer shift comes out as −0.10 mm/s.", "At Au2 the calculation gives a contact hyperfine field of −0.4 T, counted as positive along the crystal's net spin moment.", "By Löwdin's projections in the DFT code, Au1's d orbitals hold 9.31 electrons, and dxy + dx²−y² − (dxz + dyz)/2 − dz² is −0.46, with z along the axis of Vzz; Au2's d orbitals hold 8.99 electrons, and dxy + dx²−y² − (dxz + dyz)/2 − dz² is +0.39, with z along the axis of Vzz. These counts move charge from anions to cations, so they compare only between sites with like neighbours, and to about 0.03 electron. A positive imbalance makes Vzz more positive, but uneven p orbitals, which aren't counted, often outweigh it.", "The isomer shift is against a source in Pt, from the density at the nucleus by a straight line that is fitted to the measured shifts of 12 sites. It misses those by nearly a fifth of their range, so the shift isn't given as a value.", "The remaining notes are on the crystal's structure and ground state.", "The magnetic order is undecided, since the lowest states are too close to rank with confidence.", "The gap depends on the order: in r²SCAN and on the same k-points, another state, with opposed spins and no net moment, has a gap that is 0.08 eV wider.", "Without a U, the gap in r²SCAN of a compound with moments on an open d shell can be several times too narrow."]}, "run_times": {"this_property": ["r²SCAN single point with electric field gradients (23 atoms, 144 k-points, spin-polarised): 3.3 min on 4 vCPUs (Intel Xeon).", "r²SCAN single point (23 atoms, 144 k-points, spin-polarised): 34 s on 16 vCPUs (AMD EPYC).", "Together these used 22 vCPU-minutes."]}}